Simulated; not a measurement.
{"formula": "Na2CeSb2S6", "space_group": "C2/m", "property": "refractive index and optical absorption", "method": {"name": "r²SCAN+rVV10 by independent particles, moved to HSE06's gap, without excitons, local fields, phonons or spin–orbit coupling", "program": "dft", "known_error": "In our tests on 54 crystals with direct gaps over 1.2 eV, it missed the refractive index measured below the gap by 3% on average, while Abbe numbers were about a quarter too high, and absorption near the edge was often only half the measured."}, "notes": ["The onsets share the error of HSE06's gap. In our three tests on gaps that end in an empty f level, HSE06 without spin–orbit coupling lay 0 to 1.1 eV above the measured optical gap.", "Coordinates of k are in the reciprocal axes of the conventional cell.", "The remaining notes are on the crystal's structure and ground state.", "r²SCAN leaves the 4f electron of trivalent Ce at the Fermi level, which can make an insulator a metal. A partly filled 4f shell has several states in r²SCAN, and a calculation can end in one that is up to 0.1 eV per atom above the lowest.", "Without spin–orbit coupling, a narrow gap in r²SCAN+rVV10 of a compound of Sb, Te, Hg or Tl can be too wide as well as too narrow."], "caution": "Some of these results are doubtful; see the notes after them.", "values": {"refractive_index_at_long_wavelengths": 2.82, "electronic_permittivity": 7.97, "refractive_index_at_589_nm": 3.11, "refractive_index_at_589_nm_by_polarisation": {"nearly perpendicular to the ab plane": 2.65, "along b": 3.15, "at 4° from a": 3.57}, "birefringence_at_long_wavelengths": 0.52, "birefringence_at_589_nm": 0.921, "abbe_number": null, "onset_of_direct_absorption_at_1_per_μm_eV": 1.75, "onset_above_band_gap_eV": 0.27, "onset_of_direct_absorption_at_10_per_μm_eV": 1.91, "direct_absorption_at_589_nm_per_μm": 17, "efficiency_of_an_ideal_solar_cell_0.5_μm_thick_by_direct_absorption_percent": 23.4}, "structure": {"cell": {"a": 6.912, "b": 11.99, "c": 6.978, "beta": 109.97}, "sites": [["Na", "4g", 0, 0.1684, 0], ["Ce", "2c", 0, 0, 0.5], ["Sb", "4h", 0, 0.3308, 0.5], ["S", "4i", 0.2452, 0, 0.2719], ["S", "8j", 0.2408, 0.17, 0.7259]], "relaxed_in": "r²SCAN+rVV10", "starting_structure": "a calculated one from the Alexandria database"}, "ground_state": {"method": "r²SCAN+rVV10", "program": "dft", "energy_above_hull_meV_per_atom": 65, "magnetic_order": "none"}, "notes_on_the_results": {"notes": ["Every transition is moved up by 0.85 eV, which makes the least direct gap 1.50 eV, as in HSE06. The band gap in HSE06 is 1.48 eV, and without phonons nothing is absorbed between the two.", "The transition across r²SCAN+rVV10's least direct gap, at the zone-boundary point k = (0.5, 0.5, 0), is forbidden or nearly so: its Kane energy 2|p|²/m is under 0.01 eV. The first transition at that point whose mean Kane energy is 1 eV or more lies 2.02 eV higher.", "The polarisations' onsets lie close together: their spread, from where one reaches 1 per μm to where all do, is 0.04 eV.", "Up to 8 eV, the mean ε₂, smoothed by 0.1 eV, has peaks of 4.7 at 2.1 eV, 11 at 4.2 eV and 13 at 5.2 eV.", "Light of 589 nm lies above the direct gap, so the index there is the real part of a complex one, which we haven't tested and which can change fast with the wavelength. The mean index doesn't rise from 656 nm to 486, where it is 3.54 and 2.70, so it has no Abbe number.", "Sunlight (AM1.5G) offers 29.8 mA/cm² above the band gap of 1.48 eV, of which a film 500 nm thick on a mirror, with no reflection at its front, absorbs 21.7. With only the radiative loss of a perfect absorber with that gap, a film's efficiency would be 23.4%. That is as uncertain as the absorption near the edge.", "The shift exceeds the gap that it corrects, so the strength of the absorption near the edge is uncertain. If p, d or f levels of Sb form a band edge, spin–orbit coupling mixes them, which can brighten a weak or forbidden transition, though not one that parity forbids. r²SCAN+rVV10 misplaces the f levels of Ce, so the transitions from or to them are unreliable.", "Spin–orbit coupling, which is left out, narrows the least direct gap by 0.13 eV, and may move the onsets by as much.", "The remaining notes are on the crystal's structure and ground state.", "Its Ce comes out tetravalent, with no moment, which is doubtful in a compound without N, O, F or Cl: in our tests Ce was trivalent in all 30 such compounds that had a gap and a measured structure, though most of their formulas ask for that. So the real crystal, if it exists, may have moments on Ce, and then a narrower gap or none, whatever the method's usual error."]}, "run_times": {"this_property": ["HSE06 single point (11 atoms, 4×4×4 k-mesh): 1.7 min on 16 vCPUs (Intel Xeon).", "r²SCAN+rVV10 single point with independent-particle optics (11 atoms, 5×5×5 k-mesh, 110 bands, k·p interpolation between the k-points): 70 s on 4 vCPUs (Intel Xeon).", "r²SCAN+rVV10 single point with independent-particle optics (11 atoms, 5×5×5 k-mesh, 1 k-point for the optics, 29 empty bands): 30 s on 16 vCPUs (Intel Xeon).", "Together these used 40 vCPU-minutes."]}}